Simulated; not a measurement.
{"formula": "SrAg3In3", "space_group": "Pmmn", "property": "plasma frequency and Fermi velocity", "method": {"name": "r²SCAN", "program": "The DFT code and BoltzTraP2 26.3.1", "known_error": "In our tests on 28 metals, its plasma frequencies missed the measured ones by 13% in the median and were mostly too high, most of all in the magnets Fe and FeSn, at 1.7 and 2.6 times the measured."}, "notes": ["BoltzTraP2 interpolated the bands from 756 irreducible k-points. The sums over the Fermi surface are at 300 K, without spin–orbit coupling. The plasma frequency is Drude's, unscreened. All electrons are taken to have one mean free path λ, which isn't calculated. Correlations that make electrons heavier are left out."], "values": {"plasma_frequency_eV": 4.52, "rms_fermi_velocity_1e5_m_per_s": 7.81, "resistivity_times_mean_free_path_1e-16_ohm_m2": 19.9, "lowest_plasma_frequency_eV": 3.85, "highest_plasma_frequency_eV": 5.31, "resistivity_times_mean_free_path_along_best_axis_1e-16_ohm_m2": 14.0, "resistivity_times_mean_free_path_along_worst_axis_1e-16_ohm_m2": 28.0}, "structure": {"origin_choice": 2, "cell": {"a": 4.664, "b": 7.763, "c": 9.196}, "sites": [["Sr", "2a", 0.25, 0.25, 0.2427], ["Ag", "2b", 0.25, 0.75, 0.4495], ["Ag", "4e", 0.25, 0.0322, 0.9187], ["In", "2b", 0.25, 0.75, 0.1284], ["In", "4e", 0.25, 0.0542, 0.6174]], "relaxed_in": "r²SCAN", "starting_structure": "a calculated one from the Open Quantum Materials Database"}, "ground_state": {"method": "r²SCAN", "program": "dft", "energy_above_hull_meV_per_atom": 12, "magnetic_order": "none"}, "notes_on_the_results": {"notes": ["The plasma frequency is 5.31 eV along a, 4.29 along b and 3.85 along c, with a root mean square of 4.52. On their own k-mesh, these sums have 0.31 states per eV and atom at the Fermi level.", "The resistivity times λ is 14.0 × 10⁻¹⁶ Ω m² along a, 22.7 along b and 28.0 along c, with a harmonic mean of 19.9."]}, "run_times": {"this_property": ["r²SCAN single point with band energies, 7 runs (14 atoms, 144 k-points): from 15 s (bands at 52 k-points) to 53 s (bands at 756 k-points) on 16 vCPUs (AMD EPYC), summing to 3.9 min.", "BoltzTraP2, band interpolation and Boltzmann transport, 4 runs (14 atoms): from 7 s (10 bands, 52 irreducible k-points) to 12 s (9 bands, 756 irreducible k-points) on 4 vCPUs (AMD EPYC), summing to 41 s.", "Together these used 65 vCPU-minutes."]}}